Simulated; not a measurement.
{"formula": "ScPdAg", "space_group": "Cmcm", "property": "orbital make-up of the electronic states", "method": {"name": "r²SCAN, with Löwdin's projections of the states", "program": "our DFT code", "known_error": "In our tests on 61 crystals, our DFT code and VASP agreed within 0.05 eV on a centre and 1 point on a share nine times in ten, but another choice of orbitals often changes a share by 10 to 60% of itself, and typically moves a centre by 0.1 eV, or by 0.3 for an early metal's d and 0.7 for a metal's p."}, "notes": ["Our DFT code projects the states on free atoms' orbitals, made orthogonal by Löwdin's method, and our own script averages over energy, so counts and shares are approximate.", "A shell's centre is the mean energy of the middle 80% of its filled states, over all its element's atoms, and its marks are the means around their 10% and 90% points. Its count includes its share of the bonds, so a formally empty shell has one too.", "Energies are from the Fermi level, and states are counted down to −12 eV, or −17 for Sc 3d. A shell may have gaps between its marks, so its centre is a mean and needn't be a level. Weight in a distant band can pull a mark far out, and the centre too.", "Densities of states are of both spins, and are converged to about 5%, except beside narrow peaks and in dips. Those at the Fermi level are averaged over about 0.1 eV, so beside a steep edge they take in its tail.", "The rest of the states lies in shells that aren't named, such as most elements' outer s, or in no orbital, as between the atoms. Most metals' empty p shells aren't projected on, so their neighbours' counts and shares take in part of that weight.", "The d shell of Sc is wide enough to take in part of the neighbours' states, so its weight in the filled states and at the Fermi level can be too high."], "values": {"filled_shells": {"Sc 3d": {"electrons_per_atom": 1.8, "centre_eV": -2.28, "lower_mark_eV": -5.4, "upper_mark_eV": -0.2}, "Pd 4d": {"electrons_per_atom": 9.3, "centre_eV": -3.29, "lower_mark_eV": -4.8, "upper_mark_eV": -2.1}, "Ag 4d": {"electrons_per_atom": 9.8, "centre_eV": -5.34, "lower_mark_eV": -6.0, "upper_mark_eV": -4.0}}, "states_at_the_fermi_level_per_eV_per_atom": 0.46, "mean_states_per_eV_per_atom_in_ranges_from_the_fermi_level": {"−1.5 to 0 eV": 0.42, "−0.3 to 0 eV": 0.48, "0 to 0.3 eV": 0.52, "0 to 1.5 eV": 0.71}, "shares_at_the_fermi_level_percent": {"Sc 3d": 55, "Pd 4d": 6, "Ag 4d": 3, "the rest": 36}, "states_at_the_fermi_level_per_eV_per_atom_of_its_element": {"Sc 3d": 0.75, "Pd 4d": 0.088, "Ag 4d": 0.037}}, "structure": {"cell": {"a": 3.916, "b": 12.696, "c": 4.259}, "sites": [["Sc", "4c", 0, 0.1079, 0.25], ["Pd", "4c", 0, 0.754, 0.25], ["Ag", "4c", 0, 0.4221, 0.25]], "relaxed_in": "r²SCAN", "starting_structure": "a calculated one from the Alexandria database"}, "ground_state": {"method": "r²SCAN", "program": "our DFT code", "energy_above_hull_meV_per_atom": 66, "magnetic_order": "none"}, "notes_on_the_results": {"notes": ["Within 1.5 eV of the Fermi level the density of states, per eV and atom and averaged over about 0.1 eV, is highest (1.08) at +1.20 eV. Within 1.5 eV of the Fermi level it is lowest (0.35) at −1.45 eV."]}, "run_times": {"this_property": ["Our DFT code, r²SCAN single point with density of states (6 atoms, 800 k-points, 5,184-point k-mesh for the density of states): 31 s on 16 vCPUs (Intel Xeon)."]}}